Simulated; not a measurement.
{"formula": "CdSnAsP", "space_group": "I2_12_12_1", "property": "point defect", "of": {"defect": "Ni on Sn's site"}, "method": {"name": "r²SCAN+rVV10 supercell at one k-point, searched from several starting structures in PBEsol, corrected for its size, and set against HSE06's band edges", "program": "VASP 6.6.1, with our DFT code for the band edges and the permittivity, and pydefect 0.10.1 for the correction", "known_error": "Twenty-nine levels of Ti to Cu, nearly all in tetrahedral semiconductors, were 0.2 eV from measured ones on average, but both in gaps of over 3.5 eV were 0.8 too high; formation energies were 0.5 eV off for Schottky and Frenkel pairs, nearly all in halides, and a like calculation of neutral oxygen vacancies was 0.8 eV off."}, "notes": ["Where Ni has a partly filled d or f shell, its levels are less sure, since r²SCAN misplaces such a shell.", "Only the nearest neighbours are listed, so longer bonds may be left out."], "caution": "Some of these results are doubtful; see the notes after them.", "values": {"host_band_gap_eV": 0.75, "stable_charges": [0, -1], "transition_levels": [{"charges": "0/-1", "above_valence_band_eV": 0.32, "below_conduction_band_eV": 0.43}], "formation_energy_with_fermi_level_at_valence_band_top_eV": {"0": 2.24, "-1": 2.56, "-2": 3.41, "-3": 4.92}, "formation_energy_with_fermi_level_in_mid_gap_eV": 2.18, "growth_for_these_energies": {"favours_the_defect": "most", "chemical_potentials_from_elements_at_0_K_eV": {"Ni": -0.7, "Sn": 0.0}, "in_equilibrium_with": ["elemental Sn", "solid CdSnAs₂ from the Materials Project", "solid Cd₃As₂ from the Materials Project", "solid NiP₂ from the Materials Project"]}, "unpaired_electrons": {"0": 2, "-1": 3}}, "structure": {"cell": {"a": 5.967, "b": 6.04, "c": 11.78}, "sites": [["Cd", "4c", 0, 0.25, 0.1157], ["Sn", "4c", 0, 0.25, 0.6237], ["As", "4a", 0.2479, 0, 0.25], ["P", "4b", 0.25, 0.5122, 0]], "relaxed_in": "r²SCAN+rVV10", "starting_structure": "a calculated one, made by putting other elements into a structure from the Materials Project or the Crystallography Open Database and relaxing it with the learned potential PET-OMat"}, "ground_state": {"method": "r²SCAN+rVV10", "program": "our DFT code", "energy_above_hull_meV_per_atom": 4, "magnetic_order": "none"}, "notes_on_the_results": {"notes": ["Charges from +2 to −4 were calculated, in a supercell of 48 atoms whose images lie 11.2 Å apart. There, at one mean-value k-point, away from Γ, VASP relaxed 33 defect structures with PBEsol, and then, with r²SCAN+rVV10, the best at each charge that the defect held. A relaxation stops, often at its first step in the second functional, once it is predicted to gain under 4 meV more in the first or 8 meV in the second, and that gain is counted. One that runs out of steps may have up to 50 meV left. The size correction (after Kumagai and Oba) uses a static permittivity of 13.5 to 14.3 by axis, from our DFT code's perturbation theory with r²SCAN. That functional gives this crystal a direct gap of only 0.42 eV, so the permittivity is a rough one, from a coarse k-mesh that avoids the points of high symmetry.", "Aligned by the mean electrostatic potential, HSE06's valence-band top lies 0.19 eV below r²SCAN+rVV10's, and its conduction-band bottom 0.17 eV above r²SCAN+rVV10's, whose gap is 0.39 eV with the supercell's settings. These values leave out spin–orbit coupling, which narrows the ground state's gap by 0.04 eV. Unless it is said below, a deep level stays put while those edges move, so its depth changes by that edge's shift.", "At a charge of 0 the hole has a wide orbital made of the band's own states, so that hole's energy is counted from the valence-band top, and moves with it from r²SCAN to HSE06.", "At a charge of −1, with three unpaired electrons and 53% of the atoms' spin on one Ni, it has 2 P at 2.22 Å and 2 As at 2.34 Å, where Sn had 2 P at 2.53 Å and 2 As at 2.60 Å. At a charge of 0, with two unpaired electrons and 59% of the atoms' spin on one Ni, it has 2 P at 2.20 Å and 2 As at 2.32 Å, where Sn had 2 P at 2.53 Å and 2 As at 2.60 Å.", "At a charge of +2 it or the atoms near it can rearrange, but the best such structure that was found misses being stable by 0.37 eV where it comes nearest: it has 2 P at 2.19 Å and 2 As at 2.22 to 2.26 Å, where Sn had 2 P at 2.53 Å and 2 As at 2.60 Å, and lies 0.3 Å off the site, and 2 P atoms have moved 0.9 to 1.2 Å off their sites.", "These energies put the crystal 4 meV per atom above its competing phases of other formulas, which is within the functional's error, so it is taken as level with them, which narrows the chemical potentials' range or fixes them.", "The following capture's numbers are only for information, and aren't settled, since a carrier has a wide orbital, which so small a cell confines. At a charge of 0 the defect can capture an electron from the conduction-band bottom, which frees 0.43 eV. The atoms then move, by 1.4 amu^½ Å in mass-weighted distance, and give 0.08 eV to phonons, so the emission peaks at 0.34 eV. Of that relaxation, 0.02 eV is the correction for the cell's size, mostly for the ions' polarisation beyond it. The motion and its forces are only those within the cell. They relax too little within the cell for the phonons' energy to be told from noise, but by a classical estimate the band is 0.16 eV wide at half its height at 300 K. As it came, that energy is 29 meV, for a Huang–Rhys factor of 2.9, which is only for information. The two states' parabolas cross 0.35 eV up, which is the classical barrier to capture without light. Any error in HSE06's gap passes into these energies.", "These numbers aren't settled, and are only for information. With the Fermi level at the valence-band top, the formation energy came out at 2.61 eV at a charge of +2.", "With the Fermi level at the valence-band top, the formation energy is 2.54 eV at a charge of +1 and 6.87 eV at −4. By these runs those charges are never stable, and in a larger cell the defect may not keep them.", "Another form of this crystal is 2 meV per atom lower, so this one may be unstable to a distortion that this supercell can't hold.", "The remaining notes are on the crystal's structure and ground state.", "In r²SCAN+rVV10, a gap as narrow as this crystal's is often half the real one, or less."]}, "run_times": {"this_property": ["Our DFT code, r²SCAN single point, 2 runs (8 atoms): 11 s (48 k-points) and 15 s (200 k-points) on 4 vCPUs (AMD EPYC).", "Our DFT code, r²SCAN single point with band energies (8 atoms, 135 k-points, bands at 115 k-points): 12 s on 16 vCPUs (AMD EPYC).", "Our DFT code, r²SCAN single point with band energies, 2 runs (8 atoms, bands at 4 k-points): 9 s (5×5×5 k-mesh) and 16 s (135 k-points) on 4 vCPUs (AMD EPYC).", "Our DFT code, HSE06 single point (8 atoms, 75 k-points): 52 s on 16 vCPUs (AMD EPYC).", "Our DFT code, r²SCAN DFPT permittivity and Born charges with their ground state (8 atoms, 48 k-points): 4.8 min on 4 vCPUs (AMD EPYC).", "Our DFT code, r²SCAN DFPT Γ-point phonons with their ground state (8 atoms, 48 k-points): 12 min on 16 vCPUs (AMD EPYC).", "pydefect, finite-size charge corrections, 37 runs: 2 to 3 s each on 4 vCPUs, summing to 80 s.", "Its runs, timed or not, include those on the perfect crystal, and any on an element, but not those behind its hull of competing phases."]}}